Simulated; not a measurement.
{"formula": "KPuVBr6", "space_group": "P-31c", "property": "magnetic ground state among collinear orders", "method": {"name": "r²SCAN+U (U = 1 eV on Pu and 1 eV on V)", "program": "dft", "known_error": "On oxides and halides with a U in our tests, it told rightly whether a magnet has a net moment or is an antiferromagnet in 158 of 184, missed measured ordered moments by 0.3 μB on average, and gave an order to 10 of 11 that really have none."}, "notes": ["The moments are spins alone, and a site's is that within a sphere whose radius is about 0.4 of its atom's shortest bond.", "The values with spin–orbit coupling rest on a further run, with no atom moved and the spins started along c. All the others leave it out. A small change in an actinide's spin doesn't show that the coupling matters little.", "The moments on plutonium are the spins alone, without the orbital moment, which opposes the spin and is usually as large or larger. The real moments on plutonium, and their order, may be quite different, or they may vanish. With five 5f electrons plutonium's real moment is about 1 μB at most, and with six it is zero, so a larger spin here doesn't mean a larger real moment.", "In our tests on five chlorides and bromides, the gap in r²SCAN with a U was up to 1.5 eV too narrow."], "caution": "Some of these results are doubtful; see the notes after them.", "values": {"magnetic_order": "ferromagnetic", "kind_of_order_is_decided_in_this_method": false, "net_moment_μB_per_formula_unit": 8.0, "magnetisation_T": 0.29, "site_moments_μB": {"Pu": 4.83, "V": 2.6}, "with_spin_orbit": {"sizes_of_spin_moments_μB": {"Pu": 4.66, "V": 2.61}, "net_spin_moment_μB_per_formula_unit": 7.86}, "without_it_on_the_same_k_points": {"sizes_of_spin_moments_μB": {"Pu": 4.83, "V": 2.6}, "net_spin_moment_μB_per_formula_unit": 8.0}, "list_of_orders": [{"order": "parallel spins", "energy_meV_per_magnetic_atom": 0}, {"order": "spins opposed in none of the Pu–V pairs at 4.14 Å and half at 7.14 Å", "energy_meV_per_magnetic_atom": 0.0}, {"order": "spins opposed in none of the Pu–V pairs at 4.14 Å and all at 7.14 Å", "energy_meV_per_magnetic_atom": 0.0}, {"order": "spins opposed in 2/3 of the Pu–V pairs at 4.14 Å and none at 7.14 Å", "energy_meV_per_magnetic_atom": 1.1}, {"order": "Pu opposed to V (spins opposed in all of the Pu–V pairs at 4.14 Å and all at 7.14 Å)", "energy_meV_per_magnetic_atom": 3.7}]}, "structure": {"cell": {"a": 7.179, "c": 14.284}, "sites": [["K", "2b", 0, 0, 0], ["Pu", "2c", "1/3", "2/3", 0.25], ["V", "2d", "2/3", "1/3", 0.25], ["Br", "12i", 0.0234, 0.3747, 0.64]], "relaxed_in": "r²SCAN+U (U = 1 eV on Pu and 1 eV on V)", "starting_structure": "a calculated one from the Alexandria database"}, "ground_state": {"method": "r²SCAN+U", "program": "dft", "energy_above_hull_meV_per_atom": 26}, "notes_on_the_results": {"notes": ["By their coarse meshes of k-points, the list's energies can be several meV off.", "The magnetic order is undecided, since the lowest states are too close to rank with confidence. One of them has opposed spins and no net moment, and the values are for another.", "This is the lowest state found from 13 collinear starts. The list's distances and energies, per Pu or V atom, are from rougher runs with fewer k-points, on the structure relaxed from parallel spins. The list leaves out further states, from +1.1 up.", "An order of the f orbitals shifts atoms by up to 0.02 Å, which is averaged out in the structure that is given.", "The electrons with a U may settle in several states, and this is the lowest that a search found in this cell. The orbitals with a U have less symmetry than the starting structure, and the atoms were free to follow. A run that starts from free atoms' orbitals, with high parallel spins, ends instead in another insulating state. That lies 12 meV per atom above the lowest state that a search of the orbitals finds, with both on a starting guess that a learned potential had relaxed and DFT hadn't."]}}